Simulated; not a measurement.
{"formula": "Mg3IrGa3", "space_group": "C2/m", "property": "electric field gradients and quadrupole couplings", "method": {"name": "r²SCAN", "program": "dft", "known_error": "These runs use's own PAW data, which differ from the ground state's."}, "notes": ["The gradients are for atoms at rest. Vzz is the tensor's principal value of largest size. A coupling is the size of eQVzz/h, for the isotope's tabulated quadrupole moment Q (Stone, IAEA, INDC(NDS)-0833, 2021). A site's number counts its element's sites in the structure's order.", "Spin–orbit coupling is left out, which can move the gradients at and beside Ir. In our tests it moved some heavy elements' by next to nothing, and Bi's in Bi₂Se₃ by over half."], "caution": "Some of these results are doubtful; see the notes after them.", "structure": {"cell": {"a": 9.87, "b": 3.84, "c": 14.302, "beta": 106.83}, "sites": [["Mg", "4i", 0.0119, 0, 0.3759], ["Mg", "4i", 0.1132, 0, 0.9219], ["Mg", "4i", 0.2494, 0, 0.2413], ["Ir", "4i", 0.2729, 0, 0.6238], ["Ga", "4i", 0.3517, 0, 0.4689], ["Ga", "4i", 0.3897, 0, 0.9243], ["Ga", "4i", 0.4768, 0, 0.7735]], "relaxed_in": "r²SCAN", "starting_structure": "a calculated one from the Alexandria database"}, "values": {"sites": {"Mg1": {"Vzz_1e21_V_per_m2": -2.34, "asymmetry": 0.78, "isotope": "25Mg", "quadrupole_coupling_size_MHz": 11.2, "highest_NQR_line_MHz": 3.09}, "Mg2": {"Vzz_1e21_V_per_m2": -1.0, "asymmetry": 0.45, "isotope": "25Mg", "quadrupole_coupling_size_MHz": 4.8, "highest_NQR_line_MHz": 1.39}, "Mg3": {"Vzz_1e21_V_per_m2": 0.79, "asymmetry": 0.77, "isotope": "25Mg", "quadrupole_coupling_size_MHz": 3.82, "highest_NQR_line_MHz": 1.05}, "Ir": {"Vzz_1e21_V_per_m2": -17.7, "asymmetry": 0.34, "Vzz_axis": "at 59° to its shortest bond (to Ga)", "isotope": "191Ir", "quadrupole_coupling_size_MHz": 349, "highest_NQR_line_MHz": 178}, "Ga1": {"Vzz_1e21_V_per_m2": 6.87, "asymmetry": 0.46, "isotope": "69Ga", "quadrupole_coupling_size_MHz": 28.4, "highest_NQR_line_MHz": 14.7}, "Ga2": {"Vzz_1e21_V_per_m2": 6.87, "asymmetry": 0.45, "isotope": "69Ga", "quadrupole_coupling_size_MHz": 28.4, "highest_NQR_line_MHz": 14.7}, "Ga3": {"Vzz_1e21_V_per_m2": 10.4, "asymmetry": 0.93, "isotope": "69Ga", "quadrupole_coupling_size_MHz": 43.1, "highest_NQR_line_MHz": 24.5}}}, "ground_state": {"method": "r²SCAN", "program": "dft", "energy_above_hull_meV_per_atom": 66, "magnetic_order": "none"}, "notes_on_the_results": {"notes": ["By Löwdin's projections in the DFT code, Ir's d orbitals hold 8.43 electrons, and dxy + dx²−y² − (dxz + dyz)/2 − dz² is +0.05, with z along the axis of Vzz. These counts move charge from anions to cations, so they compare only between sites with like neighbours, and to about 0.03 electron. A positive imbalance makes Vzz more positive, but uneven p orbitals, which aren't counted, often outweigh it.", "The gradient at Ir is less sure than the known error says.", "At Mg1, Mg2, Mg3, Ga1, Ga2 and Ga3, a coarser mesh of k-points may change the gradient by up to a quarter, or by 0.04 × 10²¹ V/m² where it is small.", "Where the asymmetry is near 1, Vzz's sign and axis say little."]}, "run_times": {"this_property": ["r²SCAN single point with electric field gradients (14 atoms, 864 k-points): 27 s on 16 vCPUs (AMD EPYC).", "r²SCAN single point with electric field gradients on a coarser k-mesh as a check (14 atoms, 405 k-points): 2.0 min on 4 vCPUs (Intel Xeon).", "r²SCAN single point (14 atoms, 405 k-points): 28 s on 16 vCPUs (AMD EPYC).", "Together these used 23 vCPU-minutes."]}}